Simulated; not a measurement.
{"formula": "Fe4Ir3Pd", "space_group": "Pmmm", "property": "Bader charges", "method": {"name": "r²SCAN, with Bader's analysis of the density", "program": "our DFT code", "known_error": "In our tests on over 100 crystals, our DFT code's and VASP's mean charges of an element differed by 0.01 e in the median, and by about 0.3 e at most, in perchlorates, where our DFT code's match a calculation with all the electrons."}, "notes": ["Sites are numbered by element in the order of the structure's list, and are given only where an element's atoms differ by 0.05 e or more.", "A Bader charge is not an oxidation state: in a salt it's usually smaller, and in an alloy it also counts how the atoms share the space.", "Our own script averages the atoms' charges, and gives any maximum of the density on a bond between two like atoms of a non-metal or metalloid to those atoms.", "Electrons between the atoms, as in an electride, count as an atom's unless the density has a maximum there.", "The values leave out spin–orbit coupling.", "The remaining notes are on the crystal's structure and ground state.", "r²SCAN puts the magnetic metals Cr, Fe and Co too low in energy beside many of their compounds, so one that has been made can seem unstable, most of all where that element is among its competing phases.", "r²SCAN can give a metal moments that are too large, or that the real one lacks, and can choose the wrong order."], "values": {"mean_charges_e": {"Fe": 0.76, "Ir": -0.83, "Pd": -0.55}, "charges_of_unlike_sites_e": {"Ir1": -0.78, "Ir2": -0.85}, "mean_basin_volumes_Å3": {"Fe": 9.7, "Ir": 17.6, "Pd": 15.7}}, "structure": {"cell": {"a": 3.407, "b": 3.973, "c": 7.931}, "sites": [["Fe", "1a", 0, 0, 0], ["Fe", "1c", 0, 0, 0.5], ["Fe", "2r", 0, 0.5, 0.2448], ["Ir", "1f", 0.5, 0.5, 0], ["Ir", "2s", 0.5, 0, 0.2501], ["Pd", "1h", 0.5, 0.5, 0.5]], "relaxed_in": "r²SCAN", "starting_structure": "a calculated one from the Alexandria database"}, "ground_state": {"method": "r²SCAN", "program": "our DFT code", "energy_above_hull_meV_per_atom": 28, "magnetic_order": "antiferromagnetic"}, "run_times": {"this_property": ["Our DFT code, r²SCAN single point with Bader charges (16 atoms, 400 k-points, spin-polarised): 38 s on 16 vCPUs (AMD EPYC)."]}}